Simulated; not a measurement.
{"formula": "Zr(HPO3)2", "space_group": "P-3m1", "property": "effective masses", "method": {"name": "r²SCAN+rVV10 without spin–orbit coupling or phonons, as the bare bands' conductivity masses, averaged over each edge's carriers at 300 K", "program": "The DFT code and BoltzTraP2 26.3.1", "known_error": "In our tests against HSE06 with spin–orbit coupling, r²SCAN's mean masses were 8% off for the electrons of 12 semiconductors and 13% off for the holes of nine, which were mostly too light."}, "notes": ["A carrier's mass is the harmonic mean over directions.", "The distance to the next band is the least at one k-point, among the states within 0.1 eV of the edge.", "The remaining notes are on the crystal's structure and ground state.", "The gap in r²SCAN+rVV10 is typically 20 to 30% too narrow, by our tests."], "caution": "The crystal's structure or ground state is in some doubt; see the notes after the results.", "values": {"electron_mass_mₑ": 1.2, "electron_masses_by_direction_mₑ": {"in the ab plane": 0.86, "along c": 4.0}, "electron_density_of_states_mass_mₑ": 1.3, "effective_density_of_conduction_states_at_300_K_per_cm3": 3.8e+19, "conduction_bottom_at": "Γ", "distance_to_the_next_conduction_band_eV": 0.27, "hole_mass_mₑ": 2.0, "hole_masses_by_direction_mₑ": {"in the ab plane": 1.5, "along c": 9.2}, "hole_density_of_states_mass_mₑ": 2.5, "effective_density_of_valence_states_at_300_K_per_cm3": 9.7e+19, "valence_top_at": "Γ", "distance_to_the_next_valence_band_eV": 0.31}, "structure": {"cell": {"a": 5.466, "c": 5.241}, "sites": [["Zr", "1a", 0, 0, 0], ["H", "2d", "1/3", "2/3", 0.4232], ["P", "2d", "1/3", "2/3", 0.6895], ["O", "6i", 0.1796, 0.8204, 0.7746]], "relaxed_in": "r²SCAN+rVV10", "starting_structure": "a measured one from the Crystallography Open Database"}, "ground_state": {"method": "r²SCAN+rVV10", "program": "dft", "energy_above_hull_meV_per_atom": 0, "magnetic_order": "none"}, "notes_on_the_results": {"notes": ["The remaining notes are on the crystal's structure and ground state.", "Its cell's c ends 6% shorter than in the measured structure from which it began. The calculation leaves out thermal and zero-point expansion."]}, "run_times": {"this_property": ["r²SCAN+rVV10 single point with band energies, 2 runs (11 atoms, 5×5×5 k-mesh): 10 s (bands at 62 k-points) and 10 s (bands at 51 k-points) on 4 vCPUs (AMD EPYC).", "r²SCAN+rVV10 single point with band energies, 3 runs (11 atoms, 5×5×5 k-mesh): from 7 s (bands at 155 k-points) to 8 s (bands at 320 k-points) on 16 vCPUs (AMD EPYC), summing to 23 s.", "BoltzTraP2, band interpolation and Boltzmann transport (11 atoms, 5 bands, 248 irreducible k-points): 7 s on 4 vCPUs (AMD EPYC).", "Together these used 7.9 vCPU-minutes."]}}